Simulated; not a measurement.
{"formula": "ZnGeAs2", "space_group": "R3m", "property": "band gap", "method": {"name": "HSE06, without phonons or spin–orbit coupling", "program": "dft", "known_error": "In our tests HSE06 closed several narrow gaps, of up to 0.3 eV, and an optical one of 0.75 eV. A zero can also be false where the real crystal has a lower symmetry."}, "values": {"band_gap_eV": 0.0}, "measured": ["Measured on ZnGeAs2 (chalcopyrite, I-42d): band gap 1.15 eV (300 K).", "Measured on ZnGeAs2 (I-42d): band gap 1.15 eV."], "structure": {"cell": {"a": 4.02, "c": 19.518}, "sites": [["Zn", "3a", 0, 0, 0], ["Ge", "3a", 0, 0, 0.4839], ["As", "3a", 0, 0, 0.362], ["As", "3a", 0, 0, 0.8699]], "relaxed_in": "r²SCAN", "starting_structure": "a calculated one from the Materials Project"}, "ground_state": {"method": "r²SCAN", "program": "dft", "energy_above_hull_meV_per_atom": 72, "band_gap_eV": 0.0, "magnetic_order": "none"}, "notes_on_the_results": {"notes": ["The valence and conduction bands overlap, by at least 0.19 eV.", "The remaining notes are on the crystal's structure and ground state.", "The crystal lies 72 meV per atom above another structure of this formula, a measured one (COD 2310650) in space group I-42d."]}, "run_times": {"this_property": ["HSE06 single point with band energies (4 atoms, 196 k-points, bands at 5 k-points): 57 s on 16 vCPUs (AMD EPYC)."]}}